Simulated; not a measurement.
{"formula": "Sr2AuIn", "space_group": "P2_1/m", "property": "Bader charges", "method": {"name": "r²SCAN, with Bader's analysis of the density", "program": "our DFT code", "known_error": "In our tests on over 100 crystals, our DFT code's and VASP's mean charges of an element differed by 0.01 e in the median, and by about 0.3 e at most, in perchlorates, where our DFT code's match a calculation with all the electrons."}, "notes": ["A Bader charge is not an oxidation state: in a salt it's usually smaller, and in an alloy it also counts how the atoms share the space.", "Our own script averages the atoms' charges, and gives any maximum of the density on a bond between two like atoms of a non-metal or metalloid to those atoms.", "Electrons between the atoms, as in an electride, count as an atom's unless the density has a maximum there.", "The values leave out spin–orbit coupling."], "values": {"mean_charges_e": {"Sr": 1.33, "Au": -1.55, "In": -1.1}, "mean_basin_volumes_Å3": {"Sr": 23.0, "Au": 41.5, "In": 44.6}}, "structure": {"cell": {"a": 6.435, "b": 4.601, "c": 9.352, "beta": 107.3}, "sites": [["Sr", "2e", 0.1978, 0.25, 0.417], ["Sr", "2e", 0.7272, 0.25, 0.9389], ["Au", "2e", 0.1492, 0.25, 0.787], ["In", "2e", 0.6414, 0.25, 0.2856]], "relaxed_in": "r²SCAN", "starting_structure": "a calculated one from the Alexandria database"}, "ground_state": {"method": "r²SCAN", "program": "our DFT code", "energy_above_hull_meV_per_atom": 68, "magnetic_order": "none"}, "run_times": {"this_property": ["Our DFT code, r²SCAN single point with Bader charges (8 atoms, 336 k-points): 7 s on 16 vCPUs (AMD EPYC)."]}}